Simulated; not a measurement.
{"formula": "Li3NdBi2S6", "space_group": "C2/m", "property": "refractive index and optical absorption", "method": {"name": "r²SCAN by independent particles, moved to HSE06's gap, without excitons, local fields, phonons or spin–orbit coupling", "program": "our DFT code", "known_error": "We have no test with 4f electrons held in the core, and in our tests on 54 other crystals with direct gaps over 1.2 eV, it missed the refractive index measured below the gap by 3% on average."}, "notes": ["If p, d or f levels of Bi form a band edge, spin–orbit coupling mixes them, which can brighten a weak or forbidden transition, though not one that parity forbids, and can shrink the spread between polarisations. The 4f electrons of Nd are held in the core, so every transition from or to them is missing, and the real crystal can absorb light below these onsets.", "The onsets share the error of HSE06's gap. In our tests on 56 compounds of Tl, Pb or Bi, HSE06 without spin–orbit coupling missed the measured gap by 0.5 eV on average, and was usually too wide.", "Coordinates of k are in the reciprocal axes of the conventional cell.", "The remaining notes are on the crystal's structure and ground state.", "Nd is calculated as trivalent, with its 4f electrons held in the core, so their moment and levels are left out. Its PAW file is pslibrary's, regenerated with an added f projector that was set by agreement with VASP.", "Without spin–orbit coupling, the gap in r²SCAN of a compound of Pb, Bi or Po can be far wider than the real one, as it is in PbTe and Bi₂Te₃.", "With spin–orbit coupling a gap in r²SCAN is usually too narrow, so it needn't be nearer the real one than the gap without.", "The ground state's values with spin–orbit coupling are our DFT code's without it, plus the changes that VASP finds in r²SCAN, since our DFT code can't add it with our PAW files that hold 4f electrons in the core."], "caution": "Some of these results are doubtful; see the notes after them.", "structure": {"cell": {"a": 6.921, "b": 12.034, "c": 6.681, "beta": 109.8}, "sites": [["Li", "2a", 0, 0, 0], ["Li", "4g", 0, 0.3177, 0], ["Nd", "2d", 0, 0.5, 0.5], ["Bi", "4h", 0, 0.1652, 0.5], ["S", "4i", 0.2474, 0, 0.7586], ["S", "8j", 0.2472, 0.1675, 0.2406]], "relaxed_in": "r²SCAN", "starting_structure": "a calculated one from the Alexandria database"}, "values": {"refractive_index_at_long_wavelengths": 2.79, "electronic_permittivity": 7.81, "refractive_index_at_589_nm": 3.06, "refractive_index_at_589_nm_by_polarisation": {"perpendicular to the ab plane": 2.95, "along a": 3.11, "along b": 3.13}, "birefringence_at_long_wavelengths": 0.131, "birefringence_at_589_nm": 0.18, "abbe_number": 8.3, "onset_of_direct_absorption_at_1_per_μm_eV": 3.11, "onset_above_band_gap_eV": 0.39, "onset_of_direct_absorption_at_10_per_μm_eV": 3.33, "direct_absorption_at_589_nm_per_μm": 0, "efficiency_of_an_ideal_solar_cell_0.5_μm_thick_by_direct_absorption_percent": 3.0}, "ground_state": {"method": "r²SCAN", "program": "our DFT code", "energy_above_hull_meV_per_atom": 7, "magnetic_order_without_4f_moments": "none"}, "notes_on_the_results": {"notes": ["Every transition is moved up by 0.30 eV, which makes the least direct gap 2.90 eV, as in HSE06. The band gap in HSE06 is 2.72 eV, and without phonons nothing is absorbed between the two.", "The transition across r²SCAN's least direct gap, at the zone-boundary point k = (0, 1, 0), is forbidden or nearly so: its Kane energy 2|p|²/m is under 0.01 eV. The first transition at that point whose mean Kane energy is 1 eV or more lies 0.45 eV higher.", "Some polarisation reaches 1 per μm at 3.09 eV, and at 3.22 eV all of them do, a spread of 0.13 eV. The first polarisation lies along b and the last at 12° from a, 90° apart.", "Up to 10 eV, the mean ε₂, smoothed by 0.1 eV, has peaks of 20 at 4.5 eV and 6.5 at 7.0 eV.", "Sunlight (AM1.5G) offers 3.8 mA/cm² above the band gap of 2.72 eV, of which a film 500 nm thick on a mirror, with no reflection at its front, absorbs 1.4 by direct transitions. With only the radiative loss of a perfect absorber with that gap, a film's efficiency would be 3.0%.", "Spin–orbit coupling, which is left out, narrows the least direct gap by an estimated 0.48 eV, and may move the onsets by as much. The Abbe number would be lower, with the edge so near to blue light. A solar cell's efficiency could be far from this one.", "The remaining notes are on the crystal's structure and ground state.", "The ground state's band edges weren't searched for again with spin–orbit coupling, so its gap with that may be too wide."]}, "run_times": {"this_property": ["Our DFT code, HSE06 single point with band energies (12 atoms, 36 k-points, bands at 6 k-points): 94 s on 16 vCPUs (Intel Xeon).", "Our DFT code, r²SCAN single point with independent-particle optics (12 atoms, 80 k-points, 98 bands, k·p interpolation between the k-points): 1.9 min on 4 vCPUs (Intel Xeon).", "Our DFT code, r²SCAN single point with independent-particle optics (12 atoms, 80 k-points, 1 k-point for the optics, 28 empty bands): 24 s on 4 vCPUs (Intel Xeon).", "Together these used 34 vCPU-minutes."]}}